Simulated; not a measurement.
{"material": "amorphous SiO₂/largely crystalline HfO₂ with an oxide layer of 75% Zr and 25% Mg", "family": "dipole layers between amorphous silica and largely crystalline hafnia", "design": {"dopant": "Mg", "codopant": "Zr", "share": 75}, "added_cations_1e14_per_cm2": {"Mg": 1.81, "Zr": 5.44}, "method": "Learned potentials made this structure. NEP89 quenched the two films, and PET-MAD relaxed them, and then, with every mass set to 25 u, melted the middle of the stack at 5000 K, held it at 3200 K for 4.5 ps, cooled it to 1400 K in 9 ps and then to 100 K, and relaxed it. r²SCAN at 500 eV (PAW, Γ point, dipole correction) then relaxed it for up to 12 steps, towards 0.12 eV/Å. Atoms tagged 0 stayed where the potentials put them, and those tagged 2 moved as one body. The undoped stacks' and crystalline oxides' values were calculated beforehand in the DFT code, with the same PAW files. A threshold shift is the vacuum step of a blank, which is the same stack with a layer of HfO₂, less this stack's.", "check_against_measurements": "This method missed its check: for six elements, differences between mean shifts were 0.32 V off, where 0.25 was allowed and predicting no change gives 0.44. That supports a large change's direction, and not its size. The other quantities are unchecked. No measured shift was compared for Zr.", "limits": "There is no silicon channel, gate metal or fixed charge, and the layer was put at the interface by hand. The potentials have no explicit long-range electrostatics. PET-MAD's energies favour large dipoles more than r²SCAN's do, so it probably exaggerates differences between layers. The slab's free faces can set its gap. The melt's height is fixed by an assumed volume for each oxide, which the added thickness mostly repeats.", "note": "This is one small glass. Its step scatters from glass to glass by 0.6 to 1.2 V, depending on the layer, so only the mean of many is a prediction. A state's shares are as the DFT code divides it among the atoms, and another division would give other shares.", "zero_of_the_shifts": "The blank only adds HfO₂ to HfO₂, which should shift nothing, yet its vacuum step lies 0.26 ± 0.05 V from that of the stack with no layer, for an unknown cause. So the zero of these shifts is unsure by about that much, and those from the blank were mostly more negative than the measured ones. This layer's mean shift is negative from the blank and positive from the stack with no layer, so the calculation doesn't show which way it moves a threshold.", "threshold_shift_of_all_cells_V": {"mean": -0.092, "standard_error": 0.061, "cells": 128, "mean_from_the_stack_with_no_layer": 0.173}, "r2SCAN": {"vacuum_step_hafnia_less_silica_eV": -2.054, "slab_gap_eV": 4.134, "highest_filled_state_shares": {"O": 0.93, "Si": 0.01, "Hf": 0.0, "Mg": 0.0, "Zr": 0.06}, "lowest_empty_state_shares": {"O": 0.4, "Si": 0.0, "Hf": 0.59, "Mg": 0.0, "Zr": 0.01}, "threshold_shift_V": 0.214, "largest_force_left_eV_per_angstrom": 0.551, "dopants": {"Mg": {"effective_coordination_number": 4.38, "oxygen_bond_angstrom": 2.024, "share_of_its_oxygens_on_Si": 0.5, "share_of_its_oxygens_on_Hf": 0.75}, "Zr": {"effective_coordination_number": 4.5, "oxygen_bond_angstrom": 2.025, "share_of_its_oxygens_on_Si": 0.45, "share_of_its_oxygens_on_Hf": 0.35}}, "Si_O_Si_bridges": 41, "oxygens_on_one_Si": 14, "O_O_bonds": 0}, "structure_from_the_learned_potentials": {"cell_angstrom": [10.5, 10.5, 29.0], "elements": "O Si O Si O O Si Si O Si O Si O O O O Si O O O O Si Si O O O Si O O O O O Si O O O O Si O O O O Si O O Si Si Si O O O Si O O Si O O O O O O Si Si O O O O O Si Si Si Si O Hf O O Hf O O O Hf Hf O O O Hf O Hf O Hf O O Hf O O O O Hf O O O O O Hf Hf O O Hf Hf O O Hf Hf O Hf O O Hf O O O O O O O O Hf O Hf O Hf O O O O O O Hf O O O Hf Hf Hf O O Mg O O O Zr O O Mg O O Zr O Zr O Zr Zr O Zr O O", "tags": "0011100001111100010101111001100101010111011010111111001101100000000000111122222221121211112122221211111121212222222221211112222111221212111121111111111111111111111111", "positions_angstrom": [[10.264, 2.8, 5.428], [2.263, 7.018, 6.972], [10.404, 4.366, 11.652], [8.975, 4.426, 10.871], [6.19, 5.605, 9.805], [3.798, 2.827, 8.217], [10.419, 5.594, 7.468], [8.931, 3.667, 5.937], [3.517, 6.931, 5.969], [6.321, 5.494, 11.42], [3.826, 2.67, 13.199], [3.821, 2.105, 9.673], [7.519, 0.108, 10.3], [4.01, 9.277, 15.974], [2.628, 7.058, 8.553], [5.298, 7.05, 7.793], [6.586, 6.3, 8.385], [2.438, 4.795, 12.488], [7.691, 7.498, 8.45], [1.326, 6.498, 10.892], [1.378, 5.684, 6.789], [2.991, 2.361, 14.56], [4.266, 8.121, 14.822], [8.921, 3.029, 9.958], [0.393, 0.385, 10.854], [4.754, 1.205, 6.276], [3.985, 2.627, 6.613], [5.231, 1.432, 10.087], [5.327, 9.336, 10.818], [5.816, 10.239, 8.246], [1.142, 0.468, 6.058], [6.261, 7.048, 11.975], [9.658, 3.0, 8.498], [3.029, 7.08, 14.917], [2.437, 2.69, 6.064], [1.773, 1.251, 14.355], [10.167, 6.987, 8.244], [1.016, 5.481, 12.134], [4.254, 4.736, 16.62], [0.566, 5.222, 16.479], [7.506, 3.908, 5.15], [2.18, 8.945, 10.496], [5.99, 0.001, 9.86], [3.308, 9.922, 7.368], [3.878, 7.151, 10.974], [5.055, 7.336, 6.206], [1.576, 10.328, 9.929], [9.047, 7.289, 9.383], [3.46, 3.31, 10.657], [5.09, 4.727, 12.133], [9.348, 8.471, 10.393], [4.977, 8.066, 11.769], [1.452, 8.335, 6.464], [1.031, 9.946, 8.464], [2.486, 7.394, 10.164], [2.712, 0.953, 9.803], [5.306, 8.948, 5.982], [4.467, 8.584, 13.251], [8.847, 5.901, 10.191], [5.923, 6.235, 5.34], [10.247, 4.506, 8.65], [1.723, 9.815, 7.043], [6.281, 4.722, 5.912], [6.855, 5.044, 7.401], [4.933, 3.802, 5.984], [8.547, 2.899, 7.319], [9.44, 5.187, 6.246], [0.447, 2.175, 7.913], [0.943, 2.064, 6.343], [4.836, 10.209, 6.941], [8.93, 1.7, 16.834], [3.721, 3.888, 12.124], [2.357, 5.563, 18.181], [0.752, 9.302, 18.4], [0.638, 6.465, 23.786], [0.633, 8.907, 23.848], [9.387, 2.519, 23.425], [2.384, 6.514, 21.828], [4.133, 6.464, 23.785], [2.385, 1.267, 21.844], [2.384, 7.76, 23.417], [4.002, 4.138, 18.501], [7.74, 2.721, 19.618], [9.384, 9.239, 22.035], [2.464, 0.249, 18.056], [5.887, 2.519, 23.425], [4.134, 0.098, 20.097], [5.874, 1.631, 19.742], [0.401, 6.05, 13.527], [2.439, 6.856, 19.749], [5.881, 6.518, 21.827], [4.08, 2.617, 20.008], [0.637, 5.102, 22.31], [2.385, 3.985, 22.028], [7.636, 8.907, 23.85], [0.635, 3.664, 23.844], [7.612, 0.2, 20.171], [9.384, 7.763, 23.418], [6.354, 5.789, 17.996], [7.634, 7.996, 19.959], [9.075, 0.526, 18.028], [9.39, 8.344, 18.234], [2.33, 3.026, 18.189], [9.356, 6.821, 19.772], [4.135, 10.354, 22.326], [0.591, 0.14, 20.021], [9.388, 6.515, 21.831], [0.642, 4.288, 18.447], [7.636, 10.355, 22.328], [5.886, 3.99, 22.03], [7.636, 1.222, 23.803], [2.385, 2.517, 23.426], [0.635, 10.354, 22.326], [9.389, 3.985, 22.026], [7.638, 5.101, 22.307], [0.638, 1.22, 23.802], [4.133, 8.905, 23.846], [9.388, 1.615, 19.81], [4.136, 1.219, 23.801], [7.716, 9.188, 16.382], [4.209, 5.412, 20.092], [7.92, 5.102, 16.146], [5.829, 0.369, 18.109], [5.886, 9.243, 22.038], [7.638, 3.664, 23.84], [5.886, 1.271, 21.844], [5.884, 7.761, 23.417], [5.721, 3.096, 18.193], [7.607, 9.46, 18.467], [9.7, 2.893, 17.65], [4.135, 5.101, 22.309], [2.384, 9.24, 22.035], [7.558, 5.418, 20.221], [9.386, 1.266, 21.845], [0.708, 9.458, 16.332], [7.633, 6.467, 23.781], [2.447, 8.232, 18.184], [2.363, 1.543, 19.666], [0.714, 5.392, 20.172], [4.224, 7.941, 19.88], [4.134, 3.662, 23.842], [7.612, 4.182, 18.007], [4.18, 9.372, 18.379], [5.991, 6.796, 19.737], [2.281, 3.739, 14.99], [5.638, 7.288, 15.17], [5.608, 1.783, 16.601], [9.731, 3.413, 14.464], [0.67, 7.889, 19.934], [9.318, 5.339, 18.437], [7.098, 7.054, 16.342], [9.449, 0.92, 15.539], [3.912, 1.655, 15.698], [2.475, 0.081, 15.94], [8.982, 1.553, 12.35], [7.488, 2.349, 16.628], [9.49, 9.174, 15.325], [7.633, 4.571, 11.819], [10.213, 1.67, 13.761], [0.556, 2.711, 19.904], [2.594, 5.441, 15.917], [9.731, 5.289, 15.022], [8.885, 7.244, 15.187], [9.115, 10.224, 11.422], [5.965, 8.244, 18.049], [9.649, 9.794, 13.464]]}, "structure_after_r2SCAN": {"cell_angstrom": [10.5, 10.5, 29.0], "elements": "O Si O Si O O Si Si O Si O Si O O O O Si O O O O Si Si O O O Si O O O O O Si O O O O Si O O O O Si O O Si Si Si O O O Si O O Si O O O O O O Si Si O O O O O Si Si Si Si O Hf O O Hf O O O Hf Hf O O O Hf O Hf O Hf O O Hf O O O O Hf O O O O O Hf Hf O O Hf Hf O O Hf Hf O Hf O O Hf O O O O O O O O Hf O Hf O Hf O O O O O O Hf O O O Hf Hf Hf O O Mg O O O Zr O O Mg O O Zr O Zr O Zr Zr O Zr O O", "tags": "0011100001111100010101111001100101010111011010111111001101100000000000111122222221121211112122221211111121212222222221211112222111221212111121111111111111111111111111", "positions_angstrom": [[10.264, 2.8, 5.428], [2.263, 7.018, 6.972], [10.502, 4.305, 11.596], [9.03, 4.454, 10.851], [6.264, 5.595, 9.817], [3.798, 2.827, 8.217], [10.419, 5.594, 7.468], [8.931, 3.667, 5.937], [3.517, 6.931, 5.969], [6.383, 5.528, 11.43], [3.822, 2.696, 13.16], [3.8, 2.138, 9.677], [7.518, 0.23, 10.189], [3.812, 9.232, 15.731], [2.628, 7.058, 8.553], [5.298, 7.05, 7.793], [6.586, 6.3, 8.385], [2.553, 4.918, 12.592], [7.691, 7.498, 8.45], [1.375, 6.475, 10.866], [1.378, 5.684, 6.789], [2.763, 2.172, 14.285], [4.01, 8.075, 14.582], [8.898, 3.065, 9.95], [0.445, 0.423, 10.845], [4.754, 1.205, 6.276], [3.985, 2.627, 6.613], [5.214, 1.486, 10.11], [5.373, 9.36, 10.766], [5.816, 10.239, 8.246], [1.142, 0.468, 6.058], [6.258, 7.08, 11.967], [9.658, 3.0, 8.498], [2.718, 7.125, 14.64], [2.437, 2.69, 6.064], [1.73, 0.931, 13.898], [10.167, 6.987, 8.244], [1.071, 5.467, 12.087], [3.726, 4.488, 15.918], [0.287, 5.133, 16.072], [7.506, 3.908, 5.15], [2.206, 8.946, 10.495], [5.981, 0.067, 9.832], [3.308, 9.922, 7.368], [3.931, 7.131, 10.878], [5.055, 7.336, 6.206], [1.598, 10.331, 9.921], [9.056, 7.318, 9.36], [3.398, 3.364, 10.652], [5.176, 4.69, 12.113], [9.389, 8.547, 10.288], [4.978, 8.089, 11.676], [1.452, 8.335, 6.464], [1.031, 9.946, 8.464], [2.514, 7.406, 10.138], [2.733, 0.957, 9.786], [5.306, 8.948, 5.982], [4.333, 8.643, 13.078], [8.935, 5.956, 10.242], [5.923, 6.235, 5.34], [10.247, 4.506, 8.65], [1.723, 9.815, 7.043], [6.281, 4.722, 5.912], [6.855, 5.044, 7.401], [4.933, 3.802, 5.984], [8.547, 2.899, 7.319], [9.44, 5.187, 6.246], [0.447, 2.175, 7.913], [0.943, 2.064, 6.343], [4.836, 10.209, 6.941], [8.729, 1.694, 16.419], [3.774, 3.922, 12.103], [2.108, 5.559, 17.7], [0.504, 9.293, 18.014], [0.367, 6.472, 23.342], [0.362, 8.914, 23.403], [9.116, 2.526, 22.98], [2.112, 6.521, 21.383], [3.862, 6.471, 23.34], [2.114, 1.274, 21.399], [2.113, 7.767, 22.972], [3.723, 4.156, 17.914], [7.446, 2.692, 19.224], [9.113, 9.246, 21.59], [2.174, 0.217, 17.68], [5.616, 2.526, 22.981], [3.879, 0.128, 19.682], [5.578, 1.633, 19.304], [0.406, 5.97, 13.476], [2.188, 6.816, 19.29], [5.61, 6.525, 21.382], [3.807, 2.658, 19.51], [0.366, 5.109, 21.865], [2.114, 3.992, 21.584], [7.364, 8.914, 23.405], [0.364, 3.671, 23.399], [7.361, 0.188, 19.757], [9.113, 7.77, 22.973], [5.843, 5.666, 17.584], [7.365, 7.95, 19.532], [8.818, 0.495, 17.604], [9.123, 8.332, 17.797], [2.039, 3.012, 17.747], [9.114, 6.841, 19.329], [3.864, 10.361, 21.881], [0.3, 0.149, 19.614], [9.116, 6.522, 21.386], [0.402, 4.284, 18.035], [7.365, 10.362, 21.883], [5.615, 3.997, 21.586], [7.365, 1.229, 23.358], [2.114, 2.524, 22.981], [0.364, 10.361, 21.882], [9.118, 3.992, 21.582], [7.367, 5.108, 21.862], [0.367, 1.227, 23.358], [3.862, 8.912, 23.401], [9.145, 1.623, 19.361], [3.865, 1.226, 23.356], [7.388, 9.192, 16.006], [3.914, 5.392, 19.632], [7.606, 5.112, 15.875], [5.591, 0.327, 17.713], [5.615, 9.25, 21.594], [7.367, 3.671, 23.396], [5.614, 1.278, 21.399], [5.613, 7.768, 22.972], [5.447, 3.06, 17.712], [7.336, 9.458, 18.085], [9.448, 2.854, 17.332], [3.864, 5.108, 21.864], [2.113, 9.247, 21.59], [7.239, 5.358, 19.736], [9.115, 1.273, 21.4], [0.482, 9.371, 15.962], [7.362, 6.474, 23.336], [2.192, 8.225, 17.8], [2.097, 1.571, 19.235], [0.47, 5.403, 19.739], [3.963, 7.945, 19.482], [3.863, 3.669, 23.397], [7.285, 4.184, 17.707], [3.916, 9.354, 17.984], [5.673, 6.764, 19.304], [1.587, 3.32, 14.481], [5.305, 7.136, 14.886], [5.414, 1.7, 16.182], [9.271, 3.456, 14.245], [0.404, 7.883, 19.518], [9.059, 5.342, 18.035], [6.785, 7.046, 16.025], [9.434, 0.96, 15.18], [3.605, 1.574, 15.516], [2.204, -0.076, 15.589], [9.06, 1.612, 12.244], [7.27, 2.279, 16.202], [9.205, 9.161, 15.032], [7.736, 4.669, 11.878], [10.308, 1.952, 13.57], [0.308, 2.724, 19.529], [2.141, 5.283, 15.152], [9.342, 5.302, 14.724], [8.541, 7.234, 14.846], [9.106, 10.282, 11.28], [5.711, 8.19, 17.656], [9.257, 9.552, 13.164]]}, "run_times": ["melt and quench of 2 cells with the learned potential PET-MAD, 64 runs (166 atoms): 2,265 to 5,915 s each on 4 vCPUs (AMD EPYC, Intel Xeon).", "r²SCAN relaxation, 128 runs (166 atoms): 116 to 1,186 s each on 16 vCPUs (AMD EPYC, Intel Xeon).", "HSE06 single point, 4 runs (166 atoms): 663 to 795 s each on 16 vCPUs (AMD EPYC, Intel Xeon)."]}